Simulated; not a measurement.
{"formula": "NiFe(PO4)2", "space_group": "R3", "property": "electric field gradients and quadrupole couplings", "method": {"name": "r²SCAN+U (U = 2.4 eV on Ni and 2.5 eV on Fe)", "program": "our DFT code", "known_error": "In our tests on 74 crystals, none a known magnet or with a U, 83 quadrupole couplings lay typically 10% from the measured ones, but small ones can be far off, and in four salts with nearly degenerate d orbitals Fe's Mössbauer splittings were mostly 1.6 to 3 times too large."}, "notes": ["The gradients are for atoms at rest. Vzz is the tensor's principal value of largest size. A coupling is the size of eQVzz/h, for the isotope's tabulated quadrupole moment Q (Stone, IAEA, INDC(NDS)-0833, 2021). A site's number counts its element's sites in the structure's order.", "The gradients are those of the magnetic state, whose order, uneven filling of the orbitals or slight distortion can give a site a gradient or an asymmetry that the structure's symmetry forbids. Where it makes a site's atoms differ, the largest is given. An NQR line leaves out the hyperfine field of that order, which would split it.", "The remaining notes are on the crystal's structure and ground state.", "In our tests on oxides, the gap in r²SCAN with a U missed measured ones by 0.5 eV on average, and was about as often too wide as too narrow.", "r²SCAN+U can choose the wrong magnetic order, or give one to a crystal that really has none."], "caution": "Some of these results are doubtful; see the notes after them.", "values": {"sites": {"Ni1": {"Vzz_1e21_V_per_m2": 0.156, "asymmetry": 0.0, "isotope": "61Ni", "quadrupole_coupling_size_MHz": 0.611, "highest_NQR_line_MHz": 0.305}, "Ni2": {"Vzz_1e21_V_per_m2": 0.55, "asymmetry": 0.0, "isotope": "61Ni", "quadrupole_coupling_size_MHz": 2.15, "highest_NQR_line_MHz": 1.07}, "Ni3": {"Vzz_1e21_V_per_m2": 0.127, "asymmetry": 0.0, "isotope": "61Ni", "quadrupole_coupling_size_MHz": 0.496, "highest_NQR_line_MHz": 0.248}, "Fe1": {"Vzz_1e21_V_per_m2": 0.46, "asymmetry": 0.0}, "Fe2": {"Vzz_1e21_V_per_m2": 0.88, "asymmetry": 0.0}, "Fe3": {"Vzz_1e21_V_per_m2": 0.42, "asymmetry": 0.0}, "P1": {"Vzz_1e21_V_per_m2": 2.21, "asymmetry": 0.31}, "P2": {"Vzz_1e21_V_per_m2": 1.66, "asymmetry": 0.97}, "O1": {"Vzz_1e21_V_per_m2": 8.69, "asymmetry": 0.98, "isotope": "17O", "quadrupole_coupling_size_MHz": 5.38, "highest_NQR_line_MHz": 1.43}, "O2": {"Vzz_1e21_V_per_m2": 9.89, "asymmetry": 0.31, "Vzz_axis": "towards a neighbouring P", "isotope": "17O", "quadrupole_coupling_size_MHz": 6.12, "highest_NQR_line_MHz": 1.8}, "O3": {"Vzz_1e21_V_per_m2": 9.37, "asymmetry": 0.65, "Vzz_axis": "towards a neighbouring P", "isotope": "17O", "quadrupole_coupling_size_MHz": 5.8, "highest_NQR_line_MHz": 1.63}, "O4": {"Vzz_1e21_V_per_m2": -10.5, "asymmetry": 0.38, "Vzz_axis": "at 87° to its shortest bond (to P)", "isotope": "17O", "quadrupole_coupling_size_MHz": 6.51, "highest_NQR_line_MHz": 1.9}, "O5": {"Vzz_1e21_V_per_m2": 9.92, "asymmetry": 0.28, "Vzz_axis": "towards a neighbouring P", "isotope": "17O", "quadrupole_coupling_size_MHz": 6.14, "highest_NQR_line_MHz": 1.81}, "O6": {"Vzz_1e21_V_per_m2": -13.6, "asymmetry": 0.27, "Vzz_axis": "at 86° to its shortest bond (to P)", "isotope": "17O", "quadrupole_coupling_size_MHz": 8.44, "highest_NQR_line_MHz": 2.5}, "O7": {"Vzz_1e21_V_per_m2": 8.89, "asymmetry": 0.99, "isotope": "17O", "quadrupole_coupling_size_MHz": 5.5, "highest_NQR_line_MHz": 1.46}, "O8": {"Vzz_1e21_V_per_m2": 9.32, "asymmetry": 0.62, "Vzz_axis": "towards a neighbouring P", "isotope": "17O", "quadrupole_coupling_size_MHz": 5.77, "highest_NQR_line_MHz": 1.62}}}, "structure": {"cell": {"a": 8.505, "c": 20.377}, "sites": [["Ni", "3a", 0, 0, 0], ["Ni", "3a", 0, 0, 0.1393], ["Ni", "3a", 0, 0, 0.499], ["Fe", "3a", 0, 0, 0.3576], ["Fe", "3a", 0, 0, 0.6413], ["Fe", "3a", 0, 0, 0.8559], ["P", "9b", 0.0028, 0.702, 0.7476], ["P", "9b", 0.0365, 0.368, 0.9168], ["O", "9b", -0.007, 0.1702, 0.9248], ["O", "9b", 0.0021, 0.1966, 0.3104], ["O", "9b", 0.0404, 0.8459, 0.4278], ["O", "9b", 0.0425, 0.8258, 0.8089], ["O", "9b", 0.1378, 0.6682, 0.354], ["O", "9b", 0.1577, 0.4489, 0.8549], ["O", "9b", 0.1534, 0.6551, 0.7387], ["O", "9b", 0.1783, 0.473, 0.2373]], "relaxed_in": "r²SCAN+U (U = 2.4 eV on Ni and 2.5 eV on Fe)", "starting_structure": "a calculated one from the Alexandria database"}, "ground_state": {"method": "r²SCAN+U", "program": "our DFT code", "energy_above_hull_meV_per_atom": 93, "magnetic_order": "antiferromagnetic"}, "notes_on_the_results": {"notes": ["By Löwdin's projections, O4's p orbital along the axis of Vzz holds 1.84 electrons, and the two across it 1.59 each on average; O5's p orbital along the axis of Vzz holds 1.58 electrons, and the two across it 1.79 each on average; O6's p orbital along the axis of Vzz holds 1.86 electrons, and the two across it 1.53 each on average. These counts move charge from anions to cations, so they compare only between sites with like neighbours, and to about 0.03 electron. In our tests such counts followed large changes of a gradient, but not always those of about 10%.", "The gradient at Ni1, Ni2 and Ni3 is less sure than the known error says. In our repeats of gradients over 0.3 × 10²¹ V/m² that passed our other checks, our DFT code's and VASP's sizes differed by over a quarter at 17 of 48 sites of Ni and 12 of 44 of Ir, against 4% of all others.", "Where the asymmetry is near 1, Vzz's sign and axis say little.", "The remaining notes are on the crystal's structure and ground state.", "The electrons with a U may settle in several states, and this is the lowest that a search found in this cell."]}, "run_times": {"this_property": ["Our DFT code, r²SCAN+U single point with electric field gradients (72 atoms, 49 k-points, spin-polarised): 1.8 min on 16 vCPUs (Intel Xeon).", "Our DFT code, r²SCAN+U single point (72 atoms, 49 k-points, spin-polarised): 2.4 min on 16 vCPUs (AMD EPYC).", "Together these used 67 vCPU-minutes."]}}